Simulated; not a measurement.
{"formula": "KTlPaBr6", "space_group": "P-31c", "property": "effective masses", "method": {"name": "r²SCAN+rVV10 without spin–orbit coupling or phonons, as the bare bands' conductivity masses, averaged over each edge's carriers at 300 K", "program": "The DFT code and BoltzTraP2 26.3.1"}, "notes": ["A carrier's mass is the harmonic mean over directions.", "The distance to the next band is the least at one k-point, among the states within 0.1 eV of the edge.", "A density-of-states mass is that of one band with both spins which would hold as many carriers.", "The moments are held in their order, which a real crystal may have lost at 300 K. Another order, even of nearly the same energy, can halve or double a heavy mass.", "Values are capped at 50 mₑ. A heavier mass is only rough, and the interpolation's noise can make it far too light.", "In reality an actinide's 5f bands are much changed by spin–orbit coupling and by correlation, which are left out, so the figures for any edge that is made of them are only a rough guide.", "Coordinates of k are in the reciprocal axes of the conventional cell.", "The remaining notes are on the crystal's structure and ground state.", "Few compounds of Pa have been made, so a missing competing phase is likelier than usual.", "A partly filled 5f shell has several states in r²SCAN, and a calculation can end in one that is up to 0.1 eV per atom above the lowest, with another gap and another ranking of the magnetic orders.", "r²SCAN puts the filled 5f levels of protactinium too high and the empty ones too low, so the real gap may be much wider than r²SCAN's, as it was by 1.5 to 2 eV in our tests of three dioxides.", "With spin–orbit coupling a gap in r²SCAN+rVV10 is usually too narrow, so it needn't be nearer the real one than the gap without.", "r²SCAN+rVV10 can choose the wrong magnetic order, or give one to a crystal that really has none."], "caution": "Some of these results are doubtful; see the notes after them.", "structure": {"cell": {"a": 7.969, "c": 12.731}, "sites": [["K", "2c", "1/3", "2/3", 0.25], ["Tl", "2b", 0, 0, 0], ["Pa", "2d", "2/3", "1/3", 0.25], ["Br", "12i", 0.0423, 0.3803, 0.6238]], "relaxed_in": "r²SCAN+rVV10", "starting_structure": "a calculated one from the Alexandria database"}, "values": {"electron_mass_mₑ": 18, "electron_masses_by_direction_mₑ": {"in the ab plane": 16, "along c": 24}, "electron_density_of_states_mass_mₑ": 13, "effective_density_of_conduction_states_at_300_K_per_cm3": 1.2e+21, "conduction_bottom_at": "near k = (0.33, 0.33, 0.44)", "distance_to_the_next_conduction_band_of_its_spin_eV": 0.0, "distance_to_the_conduction_bottom_of_the_other_spin_eV": 0.42, "hole_mass_mₑ": "over 50", "hole_masses_by_direction_mₑ": {"in the ab plane": "over 50", "along c": "over 50"}, "hole_density_of_states_mass_mₑ": 21, "effective_density_of_valence_states_at_300_K_per_cm3": 2.4e+21, "valence_top_at": "Γ", "distance_to_the_next_valence_band_of_its_spin_eV": 0.0, "distance_to_the_valence_top_of_the_other_spin_eV": 1.74}, "ground_state": {"method": "r²SCAN+rVV10", "program": "dft", "energy_above_hull_meV_per_atom": 45, "magnetic_order": "ferromagnetic", "kind_of_order_is_decided_in_this_method": false}, "notes_on_the_results": {"notes": ["Two bands of one spin meet at the conduction bottom, to within 5 meV.", "The valence band comes within 0.02 eV of its top at a point near k = (0.33, 0.33, 0.44) too.", "Holes, whose edge lies at Γ: 9800 mₑ in the ab plane and 8400 along c, with a harmonic mean of 9300. Their band comes within 0.02 eV of that edge at a point near k = (0.33, 0.33, 0.44), where the gap counts as direct. Their density-of-states mass, that of one band with both spins which would hold as many carriers as all their valleys do, is 21.2 mₑ. Two bands of one spin meet at the edge, to within 5 meV. The other spin's edge lies about 1.74 eV lower.", "HSE06 puts the conduction bottom at M, so the electrons' masses may differ from these.", "HSE06 puts the valence top at M, so the holes' masses may differ from these.", "The gap of these bands, 1.23 eV, is well under HSE06's, 3.32, so their edges may be other states than the real ones, or have other shapes.", "The interpolation failed our checks on a uniform k-mesh of 81 points, so these masses are from one of 320, with any finer points near the band edges.", "The remaining notes are on the crystal's structure and ground state.", "The ground state's moments on protactinium are the spins alone, without the orbital moments that spin–orbit coupling brings. The real moments on protactinium, and their order, may be quite different, or they may vanish.", "The magnetic order is undecided, since the lowest states are too close to rank with confidence. The spins lie 7.9 Å or more apart and hardly couple, so they would be paramagnetic at all but the lowest temperatures."], "on_the_method": {"known_error": "We have no test on magnets or on bands as narrow as its electrons' and holes', whose masses depend strongly on the functional, and whose real carriers often hop as small polarons."}}, "run_times": {"this_property": ["r²SCAN+rVV10 single point with band energies, 10 runs (18 atoms, 75 k-points, spin-polarised): from 7 s (bands at 1 k-point) to 2.8 min (bands at 320 k-points) on 16 vCPUs, summing to 10 min.", "BoltzTraP2, band interpolation and Boltzmann transport, 2 runs (18 atoms, 20 bands): 4 s (63 irreducible k-points) and 8 s (227 irreducible k-points) on 4 vCPUs (Intel Xeon).", "Together these used 2.7 vCPU-hours."]}}